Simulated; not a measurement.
{"formula": "Ba2Te3", "space_group": "I4_1/amd", "property": "relaxed structure and formation energy", "method": {"name": "r²SCAN+rVV10", "program": "dft"}, "notes": ["A learned potential took the relaxation's first steps, and DFT finished it. No distortion of lower symmetry was looked for, except any that an order of spins or orbitals brings, so the crystal may be unstable against one.", "The values with spin–orbit coupling rest on a further run, with no atom moved. All the others leave it out.", "The hull is built from a list of measured and predicted phases of these elements, in the same method. Most of those were relaxed by a learned potential and then loosely by DFT, which in a few left the potential's cell as it was.", "The states at the Fermi level are averaged over about 0.1 eV.", "A label such as Te1 counts that element's sites, in the structure's order.", "The formation energy is relative to bcc Ba and trigonal Te."], "values": {"formation_energy_eV_per_atom": -1.627, "energy_above_hull_meV_per_atom": 78, "cohesive_energy_eV_per_atom": 4.02, "band_gap_eV": 0.0, "states_at_fermi_level_per_eV_per_atom": 0.65, "unenhanced_sommerfeld_coefficient_mJ_per_K2_per_mol_of_atoms": 1.53, "density_g_per_cm3": 5.86, "volume_Å3_per_atom": 37.28, "magnetic_order": "none", "formation_energy_with_spin_orbit_eV_per_atom": -1.632, "band_gap_with_spin_orbit_eV": 0.0, "states_at_fermi_level_with_spin_orbit_per_eV_per_atom": 0.63, "dimensions_of_bonding": 3, "is_polar": false, "nearest_neighbours_Å": {"Te–Te": 3.22, "Ba–Te": 3.36}, "neighbours": {"Ba": "9 Te at 3.36 to 3.83 Å", "Te1": "6 Ba (4 at 3.36 and 2 at 3.54 Å)", "Te2": "2 Te at 3.22 Å (180° apart) and 6 Ba (2 at 3.58 and 4 at 3.83 Å)"}, "lowest_mixture_of_other_formulas": [{"formula": "BaTe2", "space_group": "I4/mcm", "share_of_atoms": 0.6, "formation_energy_eV_per_atom": -1.433, "structure_is_from": "the Materials Project"}, {"formula": "BaTe", "space_group": "Fm-3m", "share_of_atoms": 0.4, "formation_energy_eV_per_atom": -2.114, "structure_is_from": "the Materials Project"}], "energy_above_that_mixture_meV_per_atom": 78}, "structure": {"origin_choice": 2, "cell": {"a": 6.44, "c": 17.974}, "sites": [["Ba", "8e", 0, 0.25, 0.0721], ["Te", "4a", 0, 0.75, 0.125], ["Te", "8d", 0, 0, 0.5]], "relaxed_in": "r²SCAN+rVV10", "before_relaxation": {"source": "a calculated one from the Alexandria database", "space_group": "I4_1/amd", "origin_choice": 2, "cell": {"a": 6.49, "c": 18.302}, "sites": [["Ba", "8e", 0, 0.25, 0.0722], ["Te", "4a", 0, 0.75, 0.125], ["Te", "8d", 0, 0, 0.5]]}}, "notes_on_the_results": {"notes": ["Through its 9 Te, Ba shares faces with 10 Ba, edges with 2 Ba, and corners with 9 Ba.", "Another structure of this formula, one from Alexandria in space group P-1, lies 5 meV per atom below the crystal. That structure has a formation energy of −1.632 eV per atom and 41.7 Å³ per atom, and is listed with 5 atoms in its primitive cell. On its own mesh of k-points, that structure's gap is 1.1 eV in r²SCAN+rVV10.", "No moments survive from a start with parallel spins. The first, coarse run had moments, which died in the relaxation."], "on_the_method": {"known_error": "On compounds with a large volume per atom in our tests, it missed measured formation enthalpies by 0.06 eV per atom and volumes by 1.7% on average. Its competing phases and elements may have used any of our builds. Put on one zero, their energies agreed within 0.13 meV per atom in nine of ten, but about one magnetic run in fifty ended in another state."}}, "run_times": {"relaxation_and_ground_state": ["The learned potential PET-MAD, first guess at the structure, which DFT may not use (10 atoms): 13 s on 4 vCPUs (AMD EPYC).", "r²SCAN+rVV10 single point, 3 runs (10 atoms): from 7 s (100 k-points, light settings) to 16 s (32 k-points, spin-polarised) on 4 vCPUs (AMD EPYC), summing to 37 s.", "r²SCAN+rVV10 relaxation, 3 runs (10 atoms): from 14 s (243 k-points, 5 steps) to 22 s (100 k-points, spin-polarised, 6 steps) on 16 vCPUs (AMD EPYC), summing to 54 s.", "r²SCAN+rVV10 single point with band energies (10 atoms, 147 k-points, bands at 65 k-points): 10 s on 16 vCPUs (AMD EPYC).", "r²SCAN+rVV10 single point with density of states (10 atoms, 75 k-points, 600-point k-mesh for the density of states): 11 s on 16 vCPUs (AMD EPYC).", "r²SCAN+rVV10+SOC single point with density of states (10 atoms, 75 k-points, 600-point k-mesh for the density of states): 24 s on 16 vCPUs (AMD EPYC).", "Together these used 30 vCPU-minutes."]}}